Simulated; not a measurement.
{"property": "hyperfine couplings of a paramagnetic defect, as ESR and ENDOR would see them", "host": "polar orthorhombic HfO₂", "formula": "HfO2", "defect": "Al on a site of Hf next to a vacancy of O", "symbol": "Al_Hf–v_O", "charge": 2, "spin_S": "1/2", "lies_on": "site 2 of O's 2 kinds (4 Hf at a mean 2.18 Å in the crystal)", "method": "Every coupling is calculated by DFT, and not measured, in the plane-wave PAW program VASP 6.6.1 (a patched build), with the tensors as in Szász, Hornos, Marsman and Gali (Phys. Rev. B 88, 075202). Each is under its method's name: the screened hybrid HSE06; DD-PBE0, an unscreened hybrid with a share of 1/ε∞ = 0.212 of exact exchange (with ε∞ from r²SCAN in our DFT code); the meta-GGA r²SCAN; or the GGA PBEsol. With less exact exchange a trapped carrier tends to spread further. The cell has 144 sites, on r²SCAN's lattice from our DFT code, with the Γ point alone, a cutoff of 400 eV and the PAW files Al_GW, Hf_sv and O. The starting structure and the spin came from an earlier search over sites, shapes and spins, in r²SCAN and HSE06 in our DFT code. HSE06 relaxed it at that spin, aiming at forces under 0.05 eV/Å. Each method was then made self-consistent at that one structure and spin, from HSE06's orbitals. The contact term includes VASP's perturbative term for the core's polarisation at O, which VASP finds with a GGA's potential in every method. It leaves out the frozen core's polarisation at Al and Hf. No quadrupole coupling is given for Hf, as the field gradient there depends too much on the PAW file or on spin–orbit coupling. The calculation is scalar-relativistic, with no spin–orbit coupling, and so has no g shift and no orbital term. It has no vibrations either. Nuclear spins, moments and abundances are from EasySpin's table, after Stone (IAEA INDC(NDS)-0658 and 0650).", "lab_check": "For nuclei other than transition-metal guests' own, the method passed its check against 73 measured couplings of 45 centres: HSE06's median error in a coupling's size was 7%, with 65 within 30%. DD-PBE0's was 7%, r²SCAN's 10% and PBEsol's 19%. HSE06's median error in 16 measured quadrupole couplings' sizes was 8%, and 58 of 71 centres had the point group of their source's model. Signs weren't checked, and many of the measured values were read from abstracts or from others' tables. Another 8 measured centres have no finished calculation.", "known_error": "In tests in HSE06 on a few centres, the largest coupling of the atom with the most spin changed by up to 7% in a cell twice as large (5 centres, in SiC, AlN, Si₃N₄ and HfO₂), by up to 3% with a higher cutoff and finer grids (9 centres), and by under 1% when relaxed further (10). In the first two of those tests, weaker couplings changed by up to 11% and 6%. All of those were at the Γ point. For five more centres in smaller cells of InGaZnO₄, In₂O₃ and ZnO, three of them at a mean-value point, the higher cutoff and finer grids changed none by over 4%. In narrower gaps the spin reaches further, and the errors are larger: for Se⁺ in Si, in PBEsol, 512 sites on a mesh changed the nearest Si's coupling by about 20%, and a weaker one by over a factor of two. Each PAW file was tested on a few small radicals or free ions, against all-electron X2C in PySCF in the same functional, with the coupling's operator by our own code. Each isotope below has VASP's error in a for the worst test with s-like spin, and for the worst with pure p or d spin, whose a comes from polarisation alone, where there was such a test. Those errors are percentages of the all-electron HSE06 value, and a positive one lies on the side away from zero. With p or d spin, much of r²SCAN's and PBEsol's difference from HSE06 in a is this error in the core's treatment, so b and the atoms' spins compare the functionals more fairly. The field gradients weren't tested in that way. Quadrupole couplings of B, Zn, Ga, Ge and In may be somewhat off. Searching 61 defects again, with three times the random moves, found a lower state at 7 of their 183 stable charges (4%).", "definitions": "Couplings are for H = S·A·I, with the state's whole spin S, and include the sign of the isotope's magnetic moment. The isotropic part a is the contact term. The axial part b is half of the dipolar principal value of largest size, so an axial tensor has a + 2b along its axis and a − b across it. At g = 2, 28.0 MHz splits a line by 1 mT. Vzz is the electric field gradient's principal value of largest size, and η is |Vxx − Vyy|/|Vzz|. In the methods other than HSE06, b and Vzz are from the principal values whose axes lie nearest to HSE06's. An atom's spin is the net spin, in electrons, of all the space that is nearer to it than to any other atom, so a vacancy's is shared among its neighbours. The parts by angular momentum are those within its PAW sphere, which misses much of a diffuse orbital and can take in some of a neighbour's. Places are in Å from the defect's middle. They and the axes are in the Cartesian frame of the primitive cell below. A small v is a vacancy.", "notes": ["The quadrupole coupling of Al may be somewhat too small, through its PAW file.", "In the search for starts this host's cell held electrons even around isovalent Zr, so a weakly held electron may be partly the host's own."], "structure_in_HSE06": {"in_words": "One Al lies 0.32 Å from a 7-fold site of Hf, with 6 O at 1.92 to 1.96 Å. A 4-fold site of O is empty, 2.52 Å from the Al.", "atoms_as_element_x_y_z_spin": ["Al 0.90 0.47 0.74 -0.01", "O 1.20 1.47 2.35 0.00", "O -0.07 1.85 -0.21 0.75", "O 1.94 -0.80 1.77 0.00", "O 1.45 -0.69 -0.71 0.00", "O -0.63 -0.50 1.46 0.00", "O 2.29 1.54 -0.11 0.18", "O -0.72 -0.46 -3.00 0.00", "Hf -2.39 0.60 -2.09 0.00", "Hf 0.42 -1.94 -2.00 0.00", "Hf -2.04 -1.99 0.69 0.00", "O -0.30 -2.74 -0.23 0.00", "O -3.35 -0.86 -0.75 0.00", "O -2.66 1.48 -0.23 0.06"]}, "spin_on_all_atoms_by_element": {"HSE06": {"Al": -0.01, "Hf": -0.02, "O": 1.03}, "DD-PBE0": {"Al": -0.01, "Hf": -0.02, "O": 1.03}, "r²SCAN": {"Al": -0.01, "Hf": -0.02, "O": 1.03}, "PBEsol": {"Al": -0.01, "Hf": -0.01, "O": 1.02}}, "isotopes": {"²⁷Al": {"I": "5/2", "γ/2π_MHz/T": 11.103, "Q_barn": 0.1466, "natural_abundance_percent": 100.0, "tests_on_radicals": {"with s-like spin": {"all_electron_a_in_HSE06_MHz": 640, "VASP's_error_percent": {"HSE06": -1, "r²SCAN": -5, "PBEsol": 0}}, "with pure p spin": {"all_electron_a_in_HSE06_MHz": -118, "VASP's_error_percent": {"HSE06": 4, "r²SCAN": 11, "PBEsol": -4}}, "VASP's_error_in_b_in_HSE06_percent": 0}}, "¹⁷O": {"I": "5/2", "γ/2π_MHz/T": -5.774, "Q_barn": -0.0256, "natural_abundance_percent": 0.038, "tests_on_radicals": {"with s-like spin": {"all_electron_a_in_HSE06_MHz": -275, "VASP's_error_percent": {"HSE06": 3, "r²SCAN": 15, "PBEsol": 6}}, "with pure p spin": {"all_electron_a_in_HSE06_MHz": -58.8, "VASP's_error_percent": {"HSE06": 5, "r²SCAN": 69, "PBEsol": 19}}, "VASP's_error_in_b_in_HSE06_percent": 2}}, "¹⁷⁷Hf": {"I": "7/2", "γ/2π_MHz/T": 1.728, "Q_barn": 3.37, "natural_abundance_percent": 18.6, "tests_on_radicals": {"with pure d spin": "none", "with s-like spin": {"all_electron_a_in_HSE06_MHz": 511, "VASP's_error_percent": {"HSE06": 10, "r²SCAN": 10, "PBEsol": 12}}, "VASP's_error_in_b_in_HSE06_percent": -7}}}, "about_the_shells": "No symmetry was imposed on the runs. The approximate point group has those of the crystal's operations that keep the nearby atoms within 0.07 Å (0.2 Å in a flexible network, if its bonds match), and the main spins and their couplings within 15%, in HSE06 or on a mesh if one was run. Spins and tensors are averaged over it, since the supercell and its k-point often have less symmetry than the defect. Where they split like nuclei by more than that, the group found is too low. A shell is the nuclei of one element that lie about as far from the defect's middle and whose principal values match within about 5% of the largest, by symmetry or by chance. Its values are their mean, and its place, neighbours and axis are those of one of them. Only the defect's own atoms, those with the most spin and the most strongly coupled are given, and none that lies nearly as close to the defect's image in the next cell. The values are for one frozen structure, whose spin can be gathered on fewer atoms than ESR finds. A real centre that hops or tunnels between like distortions shows their average, and one on another of the host's sites may differ.", "approximate_point_group": "C1", "shells": [{"nucleus": "²⁷Al", "count": 1, "role": "the defect's own", "place_Å": "0.90 0.47 0.74", "from_the_nearest_atom_with_the_most_spin_Å": 1.93, "neighbours": "6 O at 1.92 to 1.96 Å", "spin_on_each_atom": {"HSE06": -0.009, "DD-PBE0": -0.009, "r²SCAN": -0.009, "PBEsol": -0.006}, "spin_in_its_sphere_in_HSE06": {"s": -0.003, "p": -0.004, "d": -0.001}, "isotropic_a_MHz": {"HSE06": -26.8, "DD-PBE0": -26.2, "r²SCAN": -24.8, "PBEsol": -21.9}, "axial_b_MHz": {"HSE06": 0.97, "DD-PBE0": 0.94, "r²SCAN": 0.76, "PBEsol": 0.72}, "principal_values_in_HSE06_MHz": [-28.0, -27.6, -24.9], "axis_of_b_in_HSE06": "-0.57 0.71 -0.41", "quadrupole_coupling_eQVzz/h_MHz": {"HSE06": 2.9, "DD-PBE0": 2.88, "r²SCAN": 2.72, "PBEsol": 2.82}, "η_in_HSE06": 0.38}, {"nucleus": "¹⁷O", "count": 1, "role": "the one with the most spin in HSE06", "place_Å": "-0.07 1.85 -0.21", "neighbours": "1 Al at 1.93 Å and 2 Hf at 2.32 to 2.50 Å", "spin_on_each_atom": {"HSE06": 0.753, "DD-PBE0": 0.733, "r²SCAN": 0.683, "PBEsol": 0.581}, "spin_in_its_sphere_in_HSE06": {"s": 0.012, "p": 0.621}, "isotropic_a_MHz": {"HSE06": -47.8, "DD-PBE0": -43.8, "r²SCAN": -87.3, "PBEsol": -26.2}, "core's_part_of_a_in_HSE06_MHz": 99.1, "axial_b_MHz": {"HSE06": -115, "DD-PBE0": -113, "r²SCAN": -106, "PBEsol": -87.6}, "principal_values_in_HSE06_MHz": [-278, 67.9, 67.0], "axis_of_b_in_HSE06": "0.94 0.32 0.12", "quadrupole_coupling_eQVzz/h_MHz": {"HSE06": -12.3, "DD-PBE0": -11.9, "r²SCAN": -10.9, "PBEsol": -8.58}, "η_in_HSE06": 0.32}, {"nucleus": "¹⁷O", "count": 1, "place_Å": "2.29 1.54 -0.11", "from_the_nearest_atom_with_the_most_spin_Å": 2.38, "neighbours": "1 Al at 1.96 Å and 2 Hf at 2.05 to 2.17 Å", "spin_on_each_atom": {"HSE06": 0.183, "DD-PBE0": 0.195, "r²SCAN": 0.214, "PBEsol": 0.241}, "spin_in_its_sphere_in_HSE06": {"s": 0.006, "p": 0.16}, "isotropic_a_MHz": {"HSE06": -37.5, "DD-PBE0": -35.9, "r²SCAN": -46.5, "PBEsol": -27.1}, "core's_part_of_a_in_HSE06_MHz": 26.1, "axial_b_MHz": {"HSE06": -30.8, "DD-PBE0": -32.4, "r²SCAN": -35.2, "PBEsol": -37.7}, "principal_values_in_HSE06_MHz": [-99.2, -6.99, -6.36], "axis_of_b_in_HSE06": "0.94 -0.32 0.14", "quadrupole_coupling_eQVzz/h_MHz": {"HSE06": -2.16, "DD-PBE0": -2.33, "r²SCAN": -2.59, "PBEsol": -3.0}, "η_in_HSE06": 0.52}, {"nucleus": "¹⁷O", "count": 1, "place_Å": "-2.66 1.48 -0.23", "from_the_nearest_atom_with_the_most_spin_Å": 2.62, "neighbours": "3 Hf at 2.05 to 2.25 Å", "spin_on_each_atom": {"HSE06": 0.061, "DD-PBE0": 0.063, "r²SCAN": 0.073, "PBEsol": 0.086}, "spin_in_its_sphere_in_HSE06": {"s": 0.002, "p": 0.055}, "isotropic_a_MHz": {"HSE06": -15.2, "DD-PBE0": -14.5, "r²SCAN": -18.5, "PBEsol": -11.0}, "core's_part_of_a_in_HSE06_MHz": 8.96, "axial_b_MHz": {"HSE06": -10.7, "DD-PBE0": -11.1, "r²SCAN": -12.5, "PBEsol": -13.7}, "principal_values_in_HSE06_MHz": [-36.7, -4.6, -4.33], "axis_of_b_in_HSE06": "0.99 -0.11 0.04", "quadrupole_coupling_eQVzz/h_MHz": {"HSE06": 1.78, "DD-PBE0": 1.76, "r²SCAN": 1.72, "PBEsol": 1.74}, "η_in_HSE06": 0.56}, {"nucleus": "¹⁷⁷Hf", "count": 1, "place_Å": "-1.99 3.22 0.60", "from_the_nearest_atom_with_the_most_spin_Å": 2.5, "neighbours": "7 O at 2.04 to 2.50 Å", "spin_on_each_atom": {"HSE06": -0.005, "DD-PBE0": -0.005, "r²SCAN": -0.005, "PBEsol": -0.004}, "spin_in_its_sphere_in_HSE06": {"d": -0.005}, "isotropic_a_MHz": {"HSE06": -8.32, "DD-PBE0": -8.16, "r²SCAN": -8.58, "PBEsol": -7.28}, "axial_b_MHz": {"HSE06": 0.33, "DD-PBE0": 0.35, "r²SCAN": 0.36, "PBEsol": 0.42}, "principal_values_in_HSE06_MHz": [-8.79, -8.51, -7.66], "axis_of_b_in_HSE06": "0.83 -0.10 -0.55"}, {"nucleus": "¹⁷⁷Hf", "count": 1, "place_Å": "0.35 3.20 -2.05", "from_the_nearest_atom_with_the_most_spin_Å": 2.32, "neighbours": "7 O at 2.01 to 2.32 Å", "spin_on_each_atom": {"HSE06": -0.006, "DD-PBE0": -0.006, "r²SCAN": -0.006, "PBEsol": -0.005}, "spin_in_its_sphere_in_HSE06": {"d": -0.006}, "isotropic_a_MHz": {"HSE06": -7.05, "DD-PBE0": -6.63, "r²SCAN": -6.81, "PBEsol": -5.12}, "axial_b_MHz": {"HSE06": 0.28, "DD-PBE0": 0.3, "r²SCAN": 0.31, "PBEsol": 0.42}, "principal_values_in_HSE06_MHz": [-7.54, -7.12, -6.49], "axis_of_b_in_HSE06": "0.17 -0.59 0.79"}, {"nucleus": "¹⁷⁷Hf", "count": 1, "place_Å": "3.30 3.20 0.55", "from_the_nearest_atom_with_the_most_spin_Å": 3.7, "neighbours": "7 O at 2.05 to 2.28 Å", "spin_on_each_atom": {"HSE06": -0.001, "DD-PBE0": -0.001, "r²SCAN": -0.001, "PBEsol": 0.0}, "spin_in_its_sphere_in_HSE06": {"d": -0.001}, "isotropic_a_MHz": {"HSE06": -6.36, "DD-PBE0": -6.54, "r²SCAN": -8.19, "PBEsol": -8.37}, "axial_b_MHz": {"HSE06": 0.24, "DD-PBE0": 0.25, "r²SCAN": 0.24, "PBEsol": 0.24}, "principal_values_in_HSE06_MHz": [-6.66, -6.54, -5.89], "axis_of_b_in_HSE06": "-0.37 0.93 0.05"}, {"nucleus": "¹⁷⁷Hf", "count": 1, "place_Å": "-2.39 0.60 -2.09", "from_the_nearest_atom_with_the_most_spin_Å": 3.24, "neighbours": "6 O at 2.00 to 2.20 Å", "spin_on_each_atom": {"HSE06": -0.004, "DD-PBE0": -0.004, "r²SCAN": -0.004, "PBEsol": -0.003}, "spin_in_its_sphere_in_HSE06": {"d": -0.003}, "isotropic_a_MHz": {"HSE06": -4.07, "DD-PBE0": -3.96, "r²SCAN": -3.95, "PBEsol": -3.26}, "axial_b_MHz": {"HSE06": -0.21, "DD-PBE0": -0.2, "r²SCAN": -0.19, "PBEsol": -0.12}, "principal_values_in_HSE06_MHz": [-4.48, -3.92, -3.79], "axis_of_b_in_HSE06": "0.80 -0.04 0.60"}], "agreement_between_methods": {"about": "Each is against HSE06. The overlap is 1 − Σ|s − s′|/Σ(|s| + |s′|) over all atoms, and is 1 where their spins are the same. The counts and the mean are over the shells above that have a principal value of 5 MHz or more in HSE06, and the mean is of the changes' sizes, in the principal value whose axis lies nearest to that of HSE06's largest. DD-PBE0 has nearly HSE06's share of exact exchange in this host, so their agreement is little test.", "DD-PBE0": {"overlap_of_the_atoms'_spins": 0.98, "shells_with_the_same_sign_of_a": "7 of 7", "same_strongest_shell": true, "mean_change_in_the_largest_principal_value_percent": 2}, "r²SCAN": {"overlap_of_the_atoms'_spins": 0.93, "shells_with_the_same_sign_of_a": "7 of 7", "same_strongest_shell": true, "mean_change_in_the_largest_principal_value_percent": 12}, "PBEsol": {"overlap_of_the_atoms'_spins": 0.84, "shells_with_the_same_sign_of_a": "7 of 7", "same_strongest_shell": true, "mean_change_in_the_largest_principal_value_percent": 17}}, "host_crystal": {"space_group": "Pca2_1", "primitive_cell_Å": ["0.0000 5.0301 0.0000", "0.0000 0.0000 5.0588", "5.2461 0.0000 0.0000"], "supercell_matrix": [[-2, 1, -1], [1, -2, -1], [-1, -2, 1]], "nearest_image_Å": 12.4}, "run_times": ["a rough start in PBEsol or PBEsol+U, an HSE06 relaxation, and the couplings in HSE06 and then in the three other methods, in VASP (143 atoms): 5,409 s on 16 vCPUs (Intel Xeon)."]}